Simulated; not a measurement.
{"formula": "TiNbCrMn", "space_group": "F-43m", "property": "orbital make-up of the electronic states", "method": {"name": "r²SCAN, with Löwdin's projections of the states", "program": "our DFT code", "known_error": "In our tests on 61 crystals, our DFT code and VASP agreed within 0.05 eV on a centre and 1 point on a share nine times in ten, but another choice of orbitals often changes a share by 10 to 60% of itself, and typically moves a centre by 0.1 eV, or by 0.3 for an early metal's d and 0.7 for a metal's p."}, "notes": ["Our DFT code projects the states on free atoms' orbitals, made orthogonal by Löwdin's method, and our own script averages over energy, so counts and shares are approximate.", "A shell's centre is the mean energy of the middle 80% of its filled states, over all its element's atoms, and its marks are the means around their 10% and 90% points. Its count includes its share of the bonds, so a formally empty shell has one too.", "Energies are from the Fermi level, and states are counted down to −12 eV, or −17 for Ti 3d, Nb 4d and Cr 3d. A shell may have gaps between its marks, so its centre is a mean and needn't be a level. Weight in a distant band can pull a mark far out, and the centre too.", "Densities of states are of both spins, and are converged to about 5%, except beside narrow peaks and in dips. Those at the Fermi level are averaged over about 0.1 eV, so beside a steep edge they take in its tail.", "The rest of the states lies in shells that aren't named, such as most elements' outer s, or in no orbital, as between the atoms. Most metals' empty p shells aren't projected on, so their neighbours' counts and shares take in part of that weight.", "The remaining notes are on the crystal's structure and ground state.", "r²SCAN puts the magnetic metals Cr, Fe and Co too low in energy beside many of their compounds, so one that has been made can seem unstable, most of all where that element is among its competing phases.", "r²SCAN can give a metal moments that are too large, or that the real one lacks, and can choose the wrong order."], "values": {"filled_shells": {"Ti 3d": {"electrons_per_atom": 2.9, "centre_eV": -1.73, "lower_mark_eV": -3.4, "upper_mark_eV": -0.3}, "Nb 4d": {"electrons_per_atom": 4.4, "centre_eV": -2.32, "lower_mark_eV": -3.8, "upper_mark_eV": -0.8}, "Cr 3d": {"electrons_per_atom": 5.2, "centre_eV": -1.79, "lower_mark_eV": -3.3, "upper_mark_eV": -0.5}, "Mn 3d": {"electrons_per_atom": 5.9, "centre_eV": -1.69, "lower_mark_eV": -3.1, "upper_mark_eV": -0.6}}, "states_at_the_fermi_level_per_eV_per_atom": 0.94, "mean_states_per_eV_per_atom_in_ranges_from_the_fermi_level": {"−1.5 to 0 eV": 1.37, "−0.3 to 0 eV": 1.01, "0 to 0.3 eV": 0.75, "0 to 1.5 eV": 0.79}, "shares_at_the_fermi_level_percent": {"Cr 3d": 31, "Ti 3d": 23, "Mn 3d": 19, "Nb 4d": 13, "the rest": 14}, "states_at_the_fermi_level_per_eV_per_atom_of_its_element": {"Ti 3d": 0.87, "Nb 4d": 0.49, "Cr 3d": 1.14, "Mn 3d": 0.7}}, "structure": {"cell": {"a": 6.118}, "sites": [["Ti", "4a", 0, 0, 0], ["Nb", "4b", 0.5, 0.5, 0.5], ["Cr", "4c", 0.25, 0.25, 0.25], ["Mn", "4d", 0.75, 0.75, 0.75]], "relaxed_in": "r²SCAN", "starting_structure": "a calculated one from the Alexandria database"}, "ground_state": {"method": "r²SCAN", "program": "our DFT code", "energy_above_hull_meV_per_atom": 100, "magnetic_order": "ferrimagnetic"}, "notes_on_the_results": {"notes": ["Within 1.5 eV of the Fermi level the density of states, per eV and atom and averaged over about 0.1 eV, is highest (2.22) at −1.35 eV. It stays above half of that from −2.48 to −0.73 eV, which reaches beyond those 1.5 eV. Within 1.5 eV of the Fermi level it is lowest (0.38) at +0.65 eV."]}, "run_times": {"this_property": ["Our DFT code, r²SCAN single point with density of states (4 atoms, 10×10×10 k-mesh, 19×19×19 k-mesh for the density of states, spin-polarised): 79 s on 4 vCPUs (Intel Xeon)."]}}